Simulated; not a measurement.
{"formula": "C6H10FNO4", "space_group": "P-1", "property": "spin–orbit splittings at the band edges", "method": {"name": "r²SCAN with spin–orbit coupling", "program": "dft", "known_error": "In our tests on 11 semiconductors with no atom heavier than tellurium, r²SCAN's split-off energies were typically 5% under the measured ones (in Carrier and Wei, arXiv:cond-mat/0403409), while its gaps are usually too narrow, and its spin splittings have had only one test against measurement (Sakano et al., arXiv:1205.3005)."}, "notes": ["The bands, and so the gap, were made self-consistent with spin–orbit coupling, with no atom moved.", "The crystal has an inversion, which with time reversal keeps every level twofold, so no band's spins are split.", "Coordinates of k are in the reciprocal axes of the conventional cell.", "The remaining notes are on the crystal's structure and ground state.", "In a crystal of molecules, the gap in r²SCAN+rVV10 was typically 35 to 45% narrower than by G₀W₀ in our tests."], "values": {"r²SCAN_gap_without_the_coupling_eV": 5.02, "r²SCAN_gap_with_the_coupling_eV": 5.02, "valence_top_at": "near k = (0.08, −0.33, 0.25)", "conduction_bottom_at": "zone-boundary point k = (0, 0, 0.5)", "valence_spin_splitting_meV": 0, "valence_spin_splitting_coefficient_α_eV_Å": 0, "conduction_spin_splitting_meV": 0, "conduction_spin_splitting_coefficient_α_eV_Å": 0}, "structure": {"cell": {"a": 6.412, "b": 6.501, "c": 9.544, "alpha": 99.09, "beta": 100.34, "gamma": 100.61}, "sites": [["C", "2i", 0.069, 0.0469, 0.2753], ["C", "2i", 0.19, 0.6254, 0.8877], ["C", "2i", 0.2685, 0.7945, 0.334], ["C", "2i", 0.3012, 0.1334, 0.2598], ["C", "2i", 0.4072, 0.9421, 0.259], ["C", "2i", 0.4101, 0.8247, 0.1083], ["H", "2i", 0.0382, 0.2273, 0.6253], ["H", "2i", 0.0113, 0.1628, 0.3454], ["H", "2i", 0.0462, 0.0031, 0.8293], ["H", "2i", 0.0171, 0.5788, 0.8404], ["H", "2i", 0.2456, 0.5003, 0.5146], ["H", "2i", 0.2737, 0.7256, 0.825], ["H", "2i", 0.2596, 0.4858, 0.8948], ["H", "2i", 0.3079, 0.2052, 0.1647], ["H", "2i", 0.3903, 0.3894, 0.611], ["H", "2i", 0.3898, 0.2509, 0.3566], ["O", "2i", 0.2083, 0.7453, 0.0328], ["O", "2i", 0.2452, 0.419, 0.5922], ["O", "2i", 0.325, 0.6382, 0.3761], ["O", "2i", 0.4266, 0.1928, 0.9343], ["N", "2i", 0.0877, 0.8616, 0.3412], ["F", "2i", 0.3806, 0.0036, 0.6616]], "relaxed_in": "r²SCAN+rVV10", "starting_structure": "a measured one from the Crystallography Open Database"}, "ground_state": {"method": "r²SCAN+rVV10", "program": "dft", "energy_above_hull_meV_per_atom": 204, "magnetic_order": "none"}, "notes_on_the_results": {"notes": ["Without the coupling, neither edge is a threefold level that lies clear of the other bands, so no split-off energy is given.", "The remaining notes are on the crystal's structure and ground state.", "Its volume ends 6% smaller than in the measured structure from which it began. The calculation leaves out thermal and zero-point expansion."]}, "run_times": {"this_property": ["r²SCAN single point, 2 runs (44 atoms): 7 s (30 k-points) and 17 s (120 k-points) on 16 vCPUs (AMD EPYC).", "r²SCAN single point with band energies, 2 runs (44 atoms, 30 k-points): 11 s (bands at 30 k-points) and 16 s (bands at 114 k-points) on 16 vCPUs (AMD EPYC).", "r²SCAN+SOC single point with band energies (44 atoms, 30 k-points, with a search for the band edges over many further k-points): 26 s on 16 vCPUs (AMD EPYC).", "Together these used 21 vCPU-minutes."]}}